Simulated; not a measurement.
{"formula": "Sc2Si", "space_group": "P-62m", "property": "optical response and colour of a metal", "method": {"name": "r²SCAN", "program": "dft", "known_error": "In our tests on 21 metals, its reflectance near 633 nm missed the measured one by 4 percentage points in the median, but by 19 to 28 in copper, TiN and AuAl₂, and in an earlier test by 38 in VN."}, "notes": ["The spectrum is that of independent particles, without local fields or spin–orbit coupling. The free electrons' damping isn't calculated, but taken as 0.1 eV. The transitions between bands are smeared by 0.1 eV, and their lifetimes, which would smooth peaks and dips, are left out.", "A reflectance is a flat surface's at normal incidence, and the colour is that of its mirror reflection in daylight. They and ε are means over polarisations. The film is free-standing and has that mean ε, and the sunlight is AM1.5G. The sphere is far smaller than the wavelength, and a value for a range is a mean over photon energy.", "These are the figures of the magnetic order that is given, and can change much with that order. The plasma energy and colour can be far off if the moments are false.", "The lowest plasmon is taken as the first energy at which ε₁ rises through zero with an ε₂ under 2, or under 5 if that zero is sharp. The strongest peak of energy loss can lie far higher. Over 8 eV ε₁ often grazes zero, so the plasmon can be many eV wide, and another zero could have counted. Its energy hasn't been tested against measurement.", "The remaining notes are on the crystal's structure and ground state.", "r²SCAN can give a metal moments that are too large, or that the real one lacks, and can choose the wrong order."], "values": {"unscreened_plasma_energy_of_free_electrons_eV": 1.95, "least_unscreened_plasma_energy_over_polarisations_eV": 1.36, "polarisation_of_plasmon_and_onset": "along c", "lowest_plasmon_eV": 15.22, "interband_onset_eV": null, "reflectance_percent": {"450 nm": 47, "550 nm": 49, "633 nm": 48, "650 nm": 47}, "permittivity_at_633_nm": {"ε1": 7.6, "ε2": 19}, "interband_ε2": {"0.5 eV": 18, "0.75 eV": 17, "1 eV": 15, "1.25 eV": 14, "1.5 eV": 20, "2 eV": 18, "3 eV": 12, "5 eV": 7.2}, "colour_CIELAB": {"L*": 75, "a*": -2, "b*": 2, "C*": 2}, "sunlight_absorbed_by_an_opaque_piece_percent": 53, "daylight_through_a_10_nm_film_percent": 25, "width_of_hyperbolic_range_eV": 0.0, "absorption_of_a_small_sphere_in_water_um2_per_um3": {"400 to 700 nm": 15, "700 to 1350 nm": 4.5}, "mean_interband_ε2_from_800_to_2500_nm": 16}, "structure": {"cell": {"a": 7.306, "c": 3.959}, "sites": [["Sc", "3f", 0.4098, 0, 0], ["Sc", "3g", 0.7452, 0, 0.5], ["Si", "1a", 0, 0, 0], ["Si", "2d", "1/3", "2/3", 0.5]], "relaxed_in": "r²SCAN", "starting_structure": "a calculated one from the Open Quantum Materials Database"}, "ground_state": {"method": "r²SCAN", "program": "dft", "energy_above_hull_meV_per_atom": 34, "magnetic_order": "ferromagnetic"}, "notes_on_the_results": {"notes": ["The free electrons' plasma energy is 1.95 eV (1.4 across c and 2.8 along c). The plasmon is given for light polarised along c, where the crystal conducts best. That polarisation's ε₁ first rises through zero at 0.65 eV, but with an ε₂ of 16 that is too damped to count as a plasmon. The lowest zero that is sharp, or has little loss, is the plasmon at 15.22 eV.", "Up to 8 eV, the mean ε₂ of the transitions between bands has local peaks of 21 at 1.6 eV and 8.1 at 5.4 eV. For light polarised along c, the ε₂ of the transitions between bands is already over 1 at 0.3 eV, the lowest energy that is looked at, so no onset is given. A clear window, in which it stays under 1 just above the plasmon, is looked for only where the plasmon lies under 5 eV.", "At 633 nm, depending on the polarisation, it reflects 49% across c and 46% along c, a contrast of 3 points.", "The absorption of a small sphere of it in water has no strong, clear peak between 0.5 and 5 eV, but rises to 50 μm² per μm³ by 5 eV. The sphere's plasmon needs ε₁ near −3.5 and a small ε₂.", "From 3.29 eV to 4.05 eV, ε₁ is negative for one polarisation and positive for another, and that is the widest of several such stretches. But to count as hyperbolic it has to be larger in size than ε₂ in both, and no such range is 0.05 eV wide. Within that stretch it comes nearest at 3.48 eV, where ε is −1.9 + 10i across c and 2.3 + 11i along c."]}, "run_times": {"this_property": ["r²SCAN single point with independent-particle optics, with its SCF unconverged, 2 runs (9 atoms, 624 k-points, 83 empty bands, spin-polarised): 6.8 to 12 min each on 4 vCPUs (AMD EPYC).", "r²SCAN single point with independent-particle optics (9 atoms, 624 k-points, 83 empty bands, spin-polarised): 10 min on 16 vCPUs (AMD EPYC).", "Together these used 3.9 vCPU-hours."]}}